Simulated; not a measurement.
{"subject": "Segregation of Ti in place of Sc to the coincidence interface of Al3Sc(111) with Ti-terminated TiN(111)", "series": ["Guests in place of Sc at the coincidence interface of Al3Sc(111) with Ti-terminated TiN(111), in which the guest changes", "Ti in place of Sc at the interfaces of Al3Sc (L12), in which the other material or the faces that meet changes"], "method": "Plane-wave PAW r²SCAN, at a cutoff of 510 eV, with no spin–orbit coupling, zero-point energy or entropy. The periodic cell has 156 sites and one guest for every 0.87 nm² of the interface, 10.0 Å from its images. Its size is fixed, and its second interface, whose atoms are held, is 14.3 Å away across the Al3Sc. The learned potential PET-MAD proposed forms at the interface from 24 starts. r²SCAN relaxed 2 of those forms, mostly the likeliest to be lowest. The perfect crystal, in a cell of 108 sites, was searched likewise. Throughout, the perfect crystal included, the guest replaces one Sc atom. It may prefer another sort of site, which isn't compared here. A guest beside a vacancy wasn't tried, and a large one may lie lower there. Nor was it tried on the sites of the TiN or inside that, where it may lie lower. Relaxations ran to 0.015 eV/Å, looser than the program's default, on 4 k-points with a Gaussian smearing of 0.25 eV. Each energy is a single point on 28 k-points, at a smearing of 0.15 eV, with a search for lower electronic states, extrapolated to no smearing. In those the program solves a few k-points and interpolates to the rest, which isn't its default, and the search's trials take a coarser mesh. The other cells' meshes are about as dense. The other methods are such single points on r²SCAN's lowest structures, scaled to their own volume of Al3Sc: PBEsol (480 eV, lengths × 0.9961) and RPBE (480 eV, lengths × 1.0128). Neighbours are an element's atoms up to 1.25 times as far as its nearest. A Bader charge is left out where the program warned that the basins are ill-defined. A segregation energy is a form's energy less that of the guest's lowest form in the perfect crystal, so a negative one means that the interface binds it. Whether the guest would dissolve or precipitate isn't tested.", "known_errors": "In our tests on 6 cases at interfaces, twice the area moved the lowest segregation energy by 0.04 eV on average (8% of the mean size, and at most 0.11 eV), and the change in the work of separation by 0.07 eV on average (8% of the mean size, and at most 0.18 eV). Harder searches on other potentials found a form over 0.05 eV lower, in the bulk or at the interface, in none of 20 random cases, and on the faces in 4 of 20. None of those tests had a compound wire or SiO2. ", "lab_check": "Too few measurements could be compared to pass or fail our segregation energies at interfaces. Against the only one, a loosely measured enthalpy at Al's interface with Al₂O₃, r²SCAN bound the guest too weakly, by 57% of the measured size.", "clean_interface": {"method": "r²SCAN", "surface_cells_of_wire_and_partner": [1, 4], "angle_between_their_shortest_lattice_vectors_deg": 0.0, "wire_strain_percent": 0, "partner_principal_strains_percent": [-3.4, -3.4], "wire_thickness_A": 14.3, "partner_thickness_A": 9.7, "wire_atoms_in_a_full_layer": 12, "wire_atoms_added_at_the_interface": 0, "wires_outer_layers": [{"atoms": 12, "spacing_from_the_partners_first_layer_A": 2.33}], "pairs_across_the_interface": {"Al-N": {"shortest_A": 3.82}, "Al-Ti": {"shortest_A": 2.82, "within_3.37_A": {"pairs_per_nm2": 31.1, "mean_A": 2.82}}, "Sc-N": {"shortest_A": 4.02}, "Sc-Ti": {"shortest_A": 3.0, "within_3.96_A": {"pairs_per_nm2": 10.4, "mean_A": 3.0}}}, "work_of_separation_J_m2": 3.97, "work_of_parting_one_layer_within_the_wire_J_m2": 2.72, "found_by": "learned potentials' searches over translations and the number of the wire's formula units, with the lowest forms relaxed in r²SCAN. The orientation and termination were chosen, and the interface was kept sharp."}, "in_the_perfect_crystal": [{"form": "in place of Sc", "r²SCAN": {"site_without_the_guest": {"neighbours": "12 Al at a mean 2.89 Å", "Voronoi_volume_A3": 17.1}, "guest_to_neighbours_A": {"Al": [2.85, 2.85, 2.85, 2.85, 2.85, 2.85, 2.85, 2.85, 2.85, 2.85, 2.85, 2.85]}, "guest_Voronoi_volume_A3": 16.4, "largest_move_of_the_host_A": 0.04, "guest_Bader_charge_e": 0.95, "guest_Hirshfeld_moment_muB": 0.0}, "PBEsol": {"guest_Hirshfeld_moment_muB": 0.0}, "RPBE": {"guest_Hirshfeld_moment_muB": 0.0}}], "at_the_interface": [{"form": "in place of Sc, 1.3 Å from the plane", "such_places_per_nm2": 3.46, "r²SCAN": {"site_without_the_guest": {"neighbours": "9 Al at a mean 2.88 Å and 3 Ti at a mean 3.00 Å", "Voronoi_volume_A3": 17.4}, "guest_to_neighbours_A": {"Al": [2.79, 2.79, 2.79, 2.86, 2.86, 2.86, 2.86, 2.86, 2.86], "Ti": [2.96, 2.96, 2.96]}, "guest_Voronoi_volume_A3": 16.7, "largest_move_of_the_host_A": 0.05, "guest_Hirshfeld_moment_muB": 0.0, "segregation_energy_eV": -0.3}, "PBEsol": {"guest_Hirshfeld_moment_muB": 0.0}, "RPBE": {"guest_Hirshfeld_moment_muB": 0.0}}, {"form": "in place of Sc, 3.6 Å from the plane", "such_places_per_nm2": 3.46, "r²SCAN": {"site_without_the_guest": {"neighbours": "12 Al at a mean 2.92 Å", "Voronoi_volume_A3": 17.6}, "guest_to_neighbours_A": {"Al": [2.85, 2.85, 2.85, 2.85, 2.85, 2.85, 2.85, 2.85, 2.85, 2.97, 2.98, 2.98]}, "guest_Voronoi_volume_A3": 16.9, "largest_move_of_the_host_A": 0.05, "guest_Bader_charge_e": 0.97, "guest_Hirshfeld_moment_muB": 0.0, "segregation_energy_eV": 0.04}}], "lowest_form": {"segregation_energy_eV": {"r²SCAN": -0.3, "PBEsol": -0.28, "RPBE": -0.26}, "agreement": "The methods agree on the sign. In r²SCAN, PBEsol and RPBE the interface binds the guest. They span 0.04 eV, or 13% of the largest."}, "cohesion": {"method": "The cell is parted between its two materials by 13 Å of vacuum, with a dipole correction, and relaxed. The change in the work of separation is the guest's energy on the faces less that in its lowest form at the interface (Rice and Wang's measure), so a positive one strengthens it and a negative one embrittles it. This is ideal brittle parting, with no plasticity, and it matters only as far as the guest gathers there. r²SCAN relaxed 3 of the potential's forms on the faces. The two materials stay joined at the cell's second interface.", "lab_check": "This sort missed its lab check, of the sign of a guest's effect on adhesion. With the guest in the lowest form that counted on either face, r²SCAN (in some cases r²SCAN+rVV10) had the right sign in 12 of 13 cases where it lowers a measured adhesion, and in 6 of 11 where it raises one (3 of 11 before we found values on oxides' faces unsound, and stopped counting them). With the guest kept on the wire's face those were 9 of 13 and 9 of 11. Most of the measurements are loose, and a bare face can be far more reactive than a real one.", "doubts": ["Some of these results are doubtful; see the notes after them."], "with_the_guest_on_the_face_of_the_wire": {"form": "in place of Sc, 0.4 Å beneath the outermost plane of the face of Al3Sc, though open to the vacuum", "r²SCAN": {"site_without_the_guest": {"neighbours": "9 Al at a mean 2.88 Å"}, "guest_to_neighbours_A": {"Al": [2.69, 2.69, 2.69, 2.85, 2.85, 2.85, 2.85, 2.85, 2.85]}, "largest_move_of_the_host_A": 0.08, "guest_Bader_charge_e": 0.94, "guest_Hirshfeld_moment_muB": 0.0, "change_in_work_function_eV": 0.01, "segregation_energy_eV": -0.24}, "PBEsol": {"guest_Hirshfeld_moment_muB": 0.0}, "RPBE": {"guest_Hirshfeld_moment_muB": 0.0}, "change_in_work_of_separation_eV_per_guest": {"r²SCAN": 0.07, "PBEsol": 0.06, "RPBE": 0.07}, "at_this_coverage": {"r²SCAN": {"J_m2": 0.01, "percent_of_the_clean_work": 0.3}}, "agreement": "The methods agree on the sign. In r²SCAN, PBEsol and RPBE it raises the work of separation of the interface. They span 0.01 eV, or 14% of the largest."}, "with_the_guest_on_the_face_of_the_other_material": {"form": "2.1 Å beyond the outermost plane of the face of TiN, with one Sc site left empty on the other face", "r²SCAN": {"site_without_the_guest": {"neighbours": "9 Al at a mean 2.88 Å"}, "guest_to_neighbours_A": {"Ti": [2.67, 2.67, 2.68], "N": [3.68, 3.68, 3.68]}, "largest_move_of_the_host_A": 0.15, "guest_Bader_charge_e": 0.0, "guest_Hirshfeld_moment_muB": 1.93, "change_in_work_function_eV": -0.92, "segregation_energy_eV": 2.79}, "PBEsol": {"guest_Hirshfeld_moment_muB": 1.55}, "RPBE": {"guest_Hirshfeld_moment_muB": 1.72}, "change_in_work_of_separation_eV_per_guest": {"r²SCAN": 3.1, "PBEsol": 3.33, "RPBE": 3.04}, "at_this_coverage": {"r²SCAN": {"J_m2": 0.57, "percent_of_the_clean_work": 14.4}}, "agreement": "The methods agree on the sign. In r²SCAN, PBEsol and RPBE it raises the work of this parting, which isn't the easiest. They span 0.29 eV, or 9% of the largest."}, "notes_on_the_results": {"doubts": ["In r²SCAN, PBEsol and RPBE, on the faces, the cell without the guest is magnetic, and the guest can change its moments.", "The clean Al3Sc parts more easily within itself, so this isn't where the joint would break, and its own atoms may also gain by staying on the other face."]}}, "structure": {"about": "The lowest form at the interface, relaxed in r²SCAN, in Å, from the guest outwards. The interface is normal to z.", "cell": [[8.669, 5.005, 0.0], [-8.669, 5.005, 0.0], [0.0, 0.0, 23.978]], "atoms": "Ti 0.00 0.00 0.00; Al 1.44 -0.83 -2.24; Al -1.44 -0.83 -2.24; Al 0.00 1.67 -2.23; Al 2.85 -0.04 0.18; Al 1.39 2.49 0.18; Al -2.86 -0.04 0.18; Al -1.39 2.49 0.19; Al 1.46 -2.45 0.19; Al -1.46 -2.45 0.18; Ti 0.00 1.66 2.46; Ti -1.44 -0.83 2.46; Ti 1.44 -0.83 2.46; N -1.45 0.84 3.63; N 1.45 0.84 3.63; N 0.00 -1.68 3.63; Sc 2.89 1.67 -2.26; Sc 0.00 -3.34 -2.26; Sc -2.89 1.67 -2.26; Ti -2.90 1.67 2.42; Ti 2.90 1.67 2.42; Ti 0.00 -3.35 2.42; Ti 0.00 0.00 4.86; Al 0.00 -1.67 -4.63; Al -1.45 0.83 -4.64; Al 1.45 0.83 -4.64; N 0.00 3.33 3.64; N -2.88 -1.67 3.64; N 2.89 -1.67 3.64; Al 2.88 -3.31 -2.27; Al -2.89 -3.31 -2.27; Al 1.42 4.15 -2.27; Al -4.28 -2.47 0.19; Al 4.31 -0.84 -2.27; Al 0.00 4.94 0.19; Al -1.42 4.15 -2.27; Al 4.28 -2.47 0.19; Al -4.31 -0.84 -2.27; Ti -1.44 4.15 2.48; Ti 1.44 4.15 2.48; Ti -4.32 -0.83 2.48; Ti -2.88 -3.33 2.48; Ti 4.32 -0.83 2.48; Ti 2.88 -3.33 2.48; Ti -1.44 2.50 4.87; Ti -2.89 0.00 4.87; Ti 1.44 2.50 4.87; Ti 2.89 0.00 4.87; Ti 1.45 -2.50 4.87; Ti -1.44 -2.50 4.87; Sc 0.00 3.33 -4.62; Sc -2.88 -1.66 -4.62; Sc 2.88 -1.66 -4.62; N -2.89 3.33 3.64; N -4.33 0.84 3.64; N 2.89 3.33 3.64; N 4.33 0.84 3.64; N -1.44 -4.17 3.64; N 1.44 -4.17 3.64; Sc -5.78 0.00 0.00; Sc 5.78 0.00 0.00; N 0.00 1.66 6.15; N -1.44 -0.84 6.15; N 1.45 -0.84 6.15; Al -2.89 3.33 -4.65; Al -4.33 0.84 -4.65; Al 4.33 0.84 -4.65; Al 2.89 3.33 -4.65; Al 1.44 -4.17 -4.65; Al -1.44 -4.17 -4.65; Ti 0.00 5.00 4.87; Ti -4.33 -2.50 4.87; Ti -4.34 2.50 4.87; N -2.89 1.67 6.15; N 2.89 1.67 6.15; N 0.00 -3.34 6.15; Sc 0.00 0.00 -7.02; Ti -5.78 0.00 4.87; Ti 5.78 0.00 4.87; N -1.44 4.17 6.15; N 1.45 4.17 6.15; N -4.33 -0.84 6.15; N 4.33 -0.84 6.15; Al -1.45 2.50 -7.00; Al -2.89 0.00 -7.00; Al 1.45 2.50 -7.00; Al 2.89 0.00 -7.00; Al 1.44 -2.51 -7.00; Al -1.44 -2.51 -7.00; Ti -1.44 0.83 7.43; Ti 1.44 0.83 7.43; Ti 0.00 -1.67 7.43; Ti 0.00 3.33 7.43; Ti -2.89 -1.67 7.43; Ti 2.89 -1.67 7.43; N -5.78 1.67 6.15; N 5.78 1.67 6.15; Al -4.33 2.50 -7.00; Al 4.33 2.50 -7.00; Al 0.00 -5.00 -7.00; Ti -4.34 0.83 7.43; Ti -2.89 3.34 7.43; Ti 4.34 0.83 7.43; N 0.00 0.00 8.66; Sc -5.78 0.00 -7.03; Sc 5.78 0.00 -7.03; N -1.45 2.50 8.66; N 1.45 2.50 8.66; N -2.89 0.01 8.66; N -1.44 -2.51 8.66; N 2.89 0.01 8.66; N 1.44 -2.51 8.66; Al 0.00 1.64 -9.38; Al 1.43 -0.83 -9.38; Al -1.43 -0.83 -9.38; Ti -5.78 -1.67 7.43; Ti 0.00 1.66 9.82; Ti -1.44 -0.83 9.82; Ti 1.44 -0.83 9.82; Sc -2.89 1.66 -9.40; Sc 2.89 1.66 -9.40; Sc 0.00 -3.34 -9.40; N -4.33 2.50 8.66; N 4.33 2.50 8.66; N 0.00 -5.00 8.66; Al -4.35 -0.83 -9.38; Al 4.35 -0.83 -9.38; Ti -7.22 0.83 7.43; Ti 7.22 0.83 7.43; N -5.78 0.00 8.66; N 5.78 0.00 8.66; Ti -2.89 1.67 9.89; Ti 2.89 1.67 9.89; Ti 0.00 -3.34 9.89; Ti -4.34 -0.83 9.82; Ti 4.34 -0.83 9.82; Al -5.78 1.64 -9.38; Al 5.78 1.64 -9.39; Ti -5.78 1.66 9.82; Ti 5.78 1.66 9.82; Al -7.20 -0.83 -9.38; Al 7.21 -0.83 -9.38; Al -1.40 0.80 -11.86; Al 1.40 0.80 -11.86; Al 0.00 -1.62 -11.86; Sc 0.00 3.33 -11.67; Sc -2.89 -1.67 -11.67; Sc 2.89 -1.67 -11.67; Ti -7.22 -0.83 9.82; Ti 7.22 -0.83 9.82; Al -4.38 0.80 -11.86; Al 4.38 0.80 -11.86; Al -5.78 -1.62 -11.86; Al 5.78 -1.62 -11.86; Al -7.18 0.80 -11.86; Al 7.18 0.80 -11.86"}, "run_times": ["relaxations with the learned potential PET-MAD, which propose the guest's sites, 3 runs (108 to 156 atoms): 79 to 123 s each on 16 vCPUs (AMD EPYC).", "r²SCAN relaxation, 6 runs (108 to 156 atoms): 79 to 363 s each on 8 vCPUs (AMD EPYC, Intel Xeon).", "r²SCAN single point, with a search for lower electronic states, in the DFT code, 2 runs (108 atoms): 355 to 391 s each on 8 vCPUs (AMD EPYC).", "PBEsol stresses of the perfect crystal, for its lattice, in the DFT code (4 atoms): 5 s on 16 vCPUs (AMD EPYC).", "PBEsol single point, with a search for lower electronic states, in the DFT code, 2 runs (108 atoms): 108 to 137 s each on 8 vCPUs (AMD EPYC).", "RPBE stresses of the perfect crystal, for its lattice, in the DFT code (4 atoms): 5 s on 16 vCPUs (AMD EPYC).", "RPBE single point, with a search for lower electronic states, in the DFT code, 2 runs (108 atoms): 166 to 521 s each on 8 vCPUs (AMD EPYC, Intel Xeon).", "r²SCAN single point, with a search for lower electronic states, in the DFT code, 2 runs (156 atoms): 36 to 145 s each on one H200.", "r²SCAN single point, with a search for lower electronic states, in the DFT code, 2 runs (156 atoms): 606 to 1,161 s each on 16 vCPUs (Intel Xeon).", "PBEsol single point, with a search for lower electronic states, in the DFT code (156 atoms): 248 s on 16 vCPUs (Intel Xeon).", "PBEsol single point, with a search for lower electronic states, in the DFT code, 2 runs (156 atoms): 19 to 53 s each on one H200.", "RPBE single point, with a search for lower electronic states, in the DFT code (156 atoms): 710 s on 16 vCPUs (Intel Xeon).", "RPBE single point, with a search for lower electronic states, in the DFT code, 2 runs (156 atoms): 28 to 59 s each on one H200.", "r²SCAN relaxation (156 atoms): 30 s on one H200.", "r²SCAN relaxation, 3 runs (156 atoms): 488 to 797 s each on 16 vCPUs (AMD EPYC, Intel Xeon).", "r²SCAN relaxation, 2 runs (156 atoms): 19 to 26 s each on one H100.", "r²SCAN single point, with a search for lower electronic states, in the DFT code, 4 runs (156 atoms): 102 to 162 s each on one H100.", "PBEsol single point, with a search for lower electronic states, in the DFT code, 2 runs (156 atoms): 56 to 66 s each on one H100.", "RPBE single point, with a search for lower electronic states, in the DFT code, 2 runs (156 atoms): 56 to 91 s each on one H100."]}